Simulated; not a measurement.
{"formula": "CaAgSb", "space_group": "P6_3mc", "property": "Bader charges", "method": {"name": "r²SCAN+rVV10, with Bader's analysis of the density", "program": "our DFT code", "known_error": "In our tests on over 100 crystals, our DFT code's and VASP's mean charges of an element differed by 0.01 e in the median, and by about 0.3 e at most, in perchlorates, where our DFT code's match a calculation with all the electrons."}, "notes": ["A Bader charge is not an oxidation state: in a salt it's usually smaller, and in an alloy it also counts how the atoms share the space.", "Our own script averages the atoms' charges, and gives any maximum of the density on a bond between two like atoms of a non-metal or metalloid to those atoms.", "The values leave out spin–orbit coupling.", "The remaining notes are on the crystal's structure and ground state.", "With spin–orbit coupling a gap in r²SCAN+rVV10 is usually too narrow, so it needn't be nearer the real one than the gap without."], "caution": "The crystal's structure or ground state is in some doubt; see the notes after the results.", "structure": {"cell": {"a": 4.718, "c": 7.642}, "sites": [["Ca", "2a", 0, 0, 0], ["Ag", "2b", "1/3", "2/3", 0.1928], ["Sb", "2b", "1/3", "2/3", 0.7847]], "relaxed_in": "r²SCAN+rVV10", "starting_structure": "a calculated one from the Open Quantum Materials Database"}, "values": {"mean_charges_e": {"Ca": 1.41, "Ag": -0.4, "Sb": -1.01}, "mean_basin_volumes_Å3": {"Ca": 14.3, "Ag": 24.0, "Sb": 35.3}}, "ground_state": {"method": "r²SCAN+rVV10", "program": "our DFT code", "energy_above_hull_meV_per_atom": 6, "magnetic_order": "none"}, "notes_on_the_results": {"notes": ["The remaining notes are on the crystal's structure and ground state.", "The crystal lies 6 meV per atom above another structure of this formula, one built by analogy with a form of CaAgAs, in space group P-62m.", "In r²SCAN+rVV10, a gap as narrow as this crystal's is often half the real one, or less."]}, "run_times": {"this_property": ["Our DFT code, r²SCAN+rVV10 single point with Bader charges (6 atoms, 320 k-points): 14 s on 4 vCPUs (AMD EPYC)."]}}